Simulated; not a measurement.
{"formula": "C19H18O3", "space_group": "P-1", "property": "orbital make-up of the electronic states", "method": {"name": "r²SCAN+rVV10, with Löwdin's projections of the states", "program": "our DFT code", "known_error": "In our tests on 61 crystals, our DFT code and VASP agreed within 0.05 eV on a centre and 1 point on a share nine times in ten, but another choice of orbitals often changes a share by 10 to 60% of itself, and typically moves a centre by 0.1 eV, or by 0.3 for an early metal's d and 0.7 for a metal's p."}, "notes": ["Our DFT code projects the states on free atoms' orbitals, made orthogonal by Löwdin's method, and our own script averages over energy, so counts and shares are approximate.", "A shell's centre is the mean energy of the middle 80% of its filled states, over all its element's atoms, and its marks are the means around their 10% and 90% points. Its count includes its share of the bonds, so a formally empty shell has one too.", "What a shell has below the lowest energy that is counted, as in the 2s bands of N, O and F, is left out, so its count can be short.", "Energies are from the valence-band top, and states are counted down to −12 eV. A shell may have gaps between its marks, so its centre is a mean and needn't be a level. Weight in a distant band can pull a mark far out, and the centre too.", "The shares of the highest filled and the lowest empty state are means over any states that are degenerate with them. Those within 0.3 eV can differ, since a flatter band nearby can outweigh that state.", "The rest of the states lies in shells that aren't named, such as most elements' outer s, or in no orbital, as between the atoms.", "The remaining notes are on the crystal's structure and ground state.", "In a crystal of molecules, the gap in r²SCAN+rVV10 was typically 35 to 45% narrower than by G₀W₀ in our tests."], "values": {"filled_shells": {"C 2p": {"electrons_per_atom": 2.8, "centre_eV": -5.05, "lower_mark_eV": -9.4, "upper_mark_eV": -1.3}, "H 1s": {"electrons_per_atom": 0.7, "centre_eV": -5.7, "lower_mark_eV": -9.6, "upper_mark_eV": -3.1}, "O 2p": {"electrons_per_atom": 4.3, "centre_eV": -4.43, "lower_mark_eV": -8.0, "upper_mark_eV": -1.5}}, "shares_within_0.3_eV_of_the_valence_band_top_percent": {"C 2p": 77, "O 2p": 17, "H 1s": 4, "the rest": 2}, "shares_within_0.3_eV_of_the_conduction_band_bottom_percent": {"C 2p": 89, "H 1s": 4, "O 2p": 2, "the rest": 5}, "shares_of_the_highest_filled_state_percent": {"C 2p": 73, "O 2p": 22, "H 1s": 4, "the rest": 2}, "shares_of_the_lowest_empty_state_percent": {"C 2p": 89, "H 1s": 4, "O 2p": 2, "the rest": 5}}, "structure": {"cell": {"a": 7.876, "b": 9.323, "c": 11.384, "alpha": 104.58, "beta": 108.99, "gamma": 102.46}, "sites": [["C", "2i", 0.0559, 0.2233, 0.1626], ["C", "2i", 0.0627, 0.3655, 0.2429], ["C", "2i", 0.0701, 0.7315, 0.4036], ["C", "2i", 0.1187, 0.2193, 0.0613], ["C", "2i", 0.1303, 0.6519, 0.2976], ["C", "2i", 0.1314, 0.5042, 0.2226], ["C", "2i", 0.1384, 0.2951, 0.6376], ["C", "2i", 0.1593, 0.8002, 0.3214], ["C", "2i", 0.1908, 0.7775, 0.548], ["C", "2i", 0.1899, 0.3557, 0.0395], ["C", "2i", 0.1967, 0.4988, 0.1199], ["C", "2i", 0.2161, 0.9236, 0.6352], ["C", "2i", 0.2299, 0.9503, 0.3067], ["C", "2i", 0.2884, 0.6829, 0.5973], ["C", "2i", 0.3376, 0.9752, 0.768], ["C", "2i", 0.3342, 0.6399, 0.0085], ["C", "2i", 0.3915, 0.3108, 0.5697], ["C", "2i", 0.4104, 0.734, 0.7304], ["C", "2i", 0.4361, 0.8805, 0.8157], ["H", "2i", -0.0004, 0.1168, 0.1786], ["H", "2i", 0.011, 0.3698, 0.3208], ["H", "2i", 0.1134, 0.1084, -0.0021], ["H", "2i", 0.1461, 1.0257, 0.3254], ["H", "2i", 0.1408, 0.9981, 0.5978], ["H", "2i", 0.2283, 0.9318, 0.2077], ["H", "2i", 0.2331, 0.3491, 0.9577], ["H", "2i", 0.2371, 0.5528, 0.9121], ["H", "2i", 0.2689, 0.569, 0.5303], ["H", "2i", 0.3772, 1.013, 0.3779], ["H", "2i", 0.3562, 0.0902, 0.8324], ["H", "2i", 0.3512, 0.7561, 0.0021], ["H", "2i", 0.4092, 0.297, 0.4772], ["H", "2i", 0.4368, 0.2263, 0.6128], ["H", "2i", 0.4711, 0.62, 0.0395], ["H", "2i", 0.4739, 0.4285, 0.6412], ["H", "2i", 0.4867, 0.6603, 0.7682], ["H", "2i", 0.4653, 0.0788, 0.0814], ["O", "2i", 0.1918, 0.2841, 0.5359], ["O", "2i", 0.2497, 0.3235, 0.7501], ["O", "2i", 0.2591, 0.6376, 0.1067]], "relaxed_in": "r²SCAN+rVV10", "starting_structure": "a measured one from the Crystallography Open Database"}, "ground_state": {"method": "r²SCAN+rVV10", "program": "our DFT code", "energy_above_hull_meV_per_atom": 230, "magnetic_order": "none"}, "notes_on_the_results": {"notes": ["The remaining notes are on the crystal's structure and ground state.", "Its volume ends 5% smaller than in the measured structure from which it began. The calculation leaves out thermal and zero-point expansion."]}, "run_times": {"this_property": ["Our DFT code, r²SCAN+rVV10 single point with density of states (80 atoms, 36 k-points, 336-point k-mesh for the density of states): 4.0 min on 16 vCPUs (AMD EPYC)."]}}